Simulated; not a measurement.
{"property": "capture of carriers at a defect's level", "host": "bixbyite Sc₂O₃", "formula": "Sc2O3", "space_group": "Ia-3", "defect": "N on a site of O", "symbol": "N_O", "level": "(+4/+3)", "method": "Every value is calculated by DFT, and not measured, in our plane-wave PAW DFT code. Each is under its method's name: the screened hybrid HSE06; DD-r²SCAN, which is r²SCAN with a share of 1/ε∞ = 0.235 of unscreened exact exchange; the middle-range hybrid HISS; or plain r²SCAN, whose gap is too narrow. The cell has 160 sites, on r²SCAN's lattice, with one mean-value k-point and smooth cutoffs centred on 510 eV (HSE06 and HISS) and 540 eV (DD-r²SCAN and r²SCAN). Each charge's start came from a search of many sites, shapes and spins in r²SCAN and HSE06, on an earlier build. HSE06 relaxed those starts. To find two states that a downhill path joins, one charge's structure is then given the other charge and relaxed. Each method relaxed both states at those spins, and followed each along the line through the minima, with closed shells kept unpolarised. Lower electronic states were searched for at both minima's structures, and not at the other points. The points take a looser SCF tolerance than the default, which moved a test's energy by under 0.2 meV. Where the carrier leaves its orbital on the defect, the difference of the two curves is extended as a straight line. Levels have Kumagai and Oba's correction (Phys. Rev. B 89, 195205), and count from that method's own band edges. The ions beyond the cell are added, as a second vibration that a point charge displaces, to the relaxation energies, Huang–Rhys factors, light, barriers and cross-sections. Cross-sections follow Alkauskas, Yan and Van de Walle (Phys. Rev. B 90, 075202), on each method's anharmonic curves. All take HSE06's electron–phonon coupling with the bands within 26 meV of the edge, uncorrected for the cell's charge, and a point charge's Sommerfeld factor at HSE06's harmonic mean mass. That analysis is by our own code. There is no spin–orbit coupling, dispersion term, vibrational entropy or narrowing of the gap by vibrations.", "lab_check": {"result": "This kind missed most of the marks that were set before it was compared with measurements. Only its levels passed. The figures are HSE06's, mostly for Si, Ge and GaN, and no gate oxide or silicon nitride was checked.", "levels": "Passed in HSE06 and DD-r²SCAN, and missed in the other two. 55 of 57 were found, and missed by 0.13 eV on average (10% of the gap), and by up to 0.67. DD-r²SCAN's missed by 0.13, HISS's by 0.18 and r²SCAN's by 0.28. Differences within a host missed by 0.14 eV, which is 90% of their mean size, though those over 0.2 eV had the right sign in 93% of pairs. The only three in oxides (Ga₂O₃ and ZnO) were all about 0.4 eV too shallow (34 to 71% of their depth). HSE06's gaps of GaN and AlN are 8% too narrow, and the other hybrids' 5 to 16% too wide. Oxides' gaps may be further off.", "relaxation_energies": "Missed. 20 were too large by 0.17 eV on average (53% of the measured mean), as an offset and not a factor, and the other hybrids' were larger still. In GaN about 0.07 eV of that comes from how the measured ones are defined. Changes within a host were good to 28%, and those over 0.1 eV had the right sign in 96% of pairs. Ten phonon energies were 37% too low, largely as they leave out the ions beyond the cell.", "light": "Missed. All 16 energies were too low, by 0.45 eV on average (17%; DD-r²SCAN's missed by 12% and HISS's by 11%) and by up to 1.3 in ZnO, though changes over 0.2 eV within a host all had the right sign. Ten widths in GaN were within 11% on average, but their order was unreliable.", "cross_sections": "Missed badly. 30 of 44 got a value. The 16 that release under three times their relaxation energy were off by a median factor of 10, and by up to 10⁵. The other 14 were off by a median factor of about 6,000, and by up to 10¹⁰ or more, nearly all too low, as were all 7 at attractive centres.", "barriers": "Missed. The cross-sections' own had a value for only 11, which missed by 0.02 eV on average, or as much as their size. Of the 16 classical barriers on the curves, 8 were under 0.1 eV, and the rest were 0.12 to 2.3 eV. So a high barrier or a small cross-section here doesn't show that the real capture is slow."}, "known_error": "A random sample, of 69 levels of 25 defects, was repeated in HSE06 in a cell about twice as large, at one k-point. In gaps over 2 eV the levels moved by 0.3% of the gap on average, the relaxation energies by 1.5% of their mean and the barriers by 5% of theirs. In narrower gaps those were 1.3%, 7% and 27%, the last mostly in a few cases. Cross-sections typically moved under twofold, but at worst by over 10⁵ (in Ge). By the later, fuller set of those repeats, about one in nine distances between the minima, and one in seven Huang–Rhys factors, moved by 10% or more. Searching 26 crossings in all coordinates changed their barriers by about 20% of their mean, and lowered 5 by over 0.1 eV. In a small cell, VASP's HSE06 repeated 172 sums of the two relaxation energies to 0.3% of their mean in the wider gaps, and to 0.5% in the narrower. In one more it ended in another electronic state, and was 55% higher. A barrier that rests on an extended curve is rough. Searching 61 defects again, with three times the random moves, found a lower state at 7 of their 183 stable charges (4%).", "definitions": "Q is the mass-weighted distance along the straight line from the higher charge's minimum (x = 0) to the lower's (x = 1). A charge's relaxation energy is its energy at the other's structure above its own minimum. Its phonon energy is from the cell's curvature along Q about that minimum, and its Huang–Rhys factor counts the phonons in its relaxation. A barrier on the curves is the least classical energy at which the two states meet, with the carrier at its band's edge. Tunnelling or a crossing off the line can make a real activation energy far lower, and a repulsive centre's field adds to it. Marcus's is (released − λ)²/4λ, for the mean relaxation energy λ, where the two are within twofold. A capture is inverted if it releases more than the final charge's relaxation energy. Light's energies are vertical ones, between the level and that band's edge. They're given where they lie in the gap and both charges keep the carrier on the defect, and don't show that it glows. A width is at half height, for a Gaussian. It takes one vibration along the line for all those in the cell, and so is narrower than they would give wherever soft and stiff ones both take part. A cross-section is for direct capture by many phonons alone, into one final structure, and is the coefficient over √(3kT/m), with the density-of-states mass. It leaves out capture through excited or hydrogen-like states, other vibrations, Auger capture and light, so a real one can be far larger. The carrier is taken to be in its band, though many oxides trap holes by themselves. A host's atom between the sites, with an empty site beside it, has sometimes just swung aside by about 1 Å, with its bonds whole. A small v is a vacancy.", "notes_with_values_in_HSE06_unless_they_name_another_method": ["Some of these results are doubtful; see the notes after them."], "band_gap_eV": {"HSE06": 5.71, "DD-r²SCAN": 6.71, "HISS": 6.65, "r²SCAN": 4.44}, "level_above_valence_band_eV": {"HSE06": -0.04, "DD-r²SCAN": 0.51, "HISS": 0.45}, "distance_between_the_minima_u½Å": {"HSE06": 2.11, "DD-r²SCAN": 2.19, "HISS": 2.28}, "longest_move_of_an_atom_Å": {"HSE06": 0.24, "DD-r²SCAN": 0.23, "HISS": 0.24}, "part_of_each_relaxation_energy_from_ions_beyond_the_cell_eV": 0.29, "states": [{"charge": 4, "net_spin_μB": 1, "structure_in_HSE06": "One N lies 0.90 Å from a 4-fold site of O, with 1 O at 1.25 Å and 3 Sc at 2.27 to 2.54 Å. Of the host's other atoms, these have drawn apart: Sc–O from 2.16 to 3.06 Å.", "relaxation_is_a_rough_one_from_an_extended_curve_in": "HSE06, DD-r²SCAN and HISS", "relaxation_energy_eV": {"HSE06": 1.01, "DD-r²SCAN": 1.08, "HISS": 1.32}, "phonon_energy_meV": {"HSE06": 38, "DD-r²SCAN": 41, "HISS": 42}, "Huang_Rhys_factor": {"HSE06": 23.0, "DD-r²SCAN": 23.0, "HISS": 28.0}}, {"charge": 3, "net_spin_μB": 2, "structure_in_HSE06": "One N lies 0.90 Å from a 4-fold site of O, with 1 O at 1.25 Å and 3 Sc at 2.27 to 2.54 Å. Of the host's other atoms, these have drawn apart: Sc–O from 2.16 to 3.06 Å.", "relaxation_energy_eV": {"HSE06": 1.41, "DD-r²SCAN": 1.51, "HISS": 1.62}, "phonon_energy_meV": {"HSE06": 49, "DD-r²SCAN": 50, "HISS": 50}, "Huang_Rhys_factor": {"HSE06": 26.0, "DD-r²SCAN": 28.0, "HISS": 30.0}}], "electron_capture": {"reaction": "N_O(+4) + e⁻ → N_O(+3)", "centre": "attractive", "energy_released_eV": {"HSE06": 5.75, "DD-r²SCAN": 6.2, "HISS": 6.21}, "barrier_rests_on_an_extended_curve_in": "HSE06, DD-r²SCAN and HISS", "barrier_on_the_curves_eV": {"HSE06": "over 2.5", "DD-r²SCAN": "over 2.5", "HISS": "over 2.5"}, "Marcus's_barrier_eV": {"HSE06": "over 2.5", "DD-r²SCAN": "over 2.5", "HISS": "over 2.5"}, "emitted_light_eV": {"HSE06": 4.34, "DD-r²SCAN": 4.69, "HISS": 4.58}, "its_width_at_0_K_eV": {"HSE06": 0.67, "DD-r²SCAN": 0.67, "HISS": 0.68}, "doubts_on_the_cross_section": "In HSE06 the capture releases over three times its relaxation energy, where one vibration gives far too little, and other routes usually take over. The coupling along the line is very weak, as it is where symmetry forbids it, so other vibrations, or a band just past the edge, may carry the capture. An attractive centre often captures much faster through its hydrogen-like states.", "direct_multiphonon_cross_section_at_300_K_cm²": {"HSE06": "under 1e-24", "DD-r²SCAN": "under 1e-24", "HISS": "under 1e-24"}, "in_HSE06": {"coupling_eV_per_u½Å": 0.0001, "coupling_taken_at": "N_O(+4)", "Sommerfeld_factor_at_300_K": 43.0}}, "hole_capture": {"reaction": "N_O(+3) + h⁺ → N_O(+4)", "centre": "repulsive", "energy_released_eV": {"HSE06": -0.04, "DD-r²SCAN": 0.51, "HISS": 0.45}, "barrier_rests_on_an_extended_curve_in": "HSE06 and DD-r²SCAN", "Marcus's_barrier_eV": {"HSE06": 0.32, "DD-r²SCAN": 0.12, "HISS": 0.18}, "absorbed_light_that_frees_the_carrier_eV": {"HSE06": 1.37, "DD-r²SCAN": 2.02, "HISS": 2.07}, "doubts_on_the_cross_section": "A point charge overstates the repulsion of so heavy or weakly screened a carrier.", "direct_multiphonon_cross_section_at_300_K_cm²": {"HSE06": "under 1e-24", "DD-r²SCAN": 1.7e-22, "HISS": 1e-23}, "in_HSE06": {"coupling_eV_per_u½Å": 0.023, "coupling_taken_at": "N_O(+4)", "Sommerfeld_factor_at_300_K": 3.5e-07}}, "agreement_between_methods": {"the_level_lies": {"outside the gap": "HSE06", "in the gap's lower half": "DD-r²SCAN and HISS"}, "the_lower_barrier_on_the_curves_is": {"the hole's": "HSE06, DD-r²SCAN and HISS"}, "the_electron's_capture_is": {"inverted": "HSE06, DD-r²SCAN and HISS"}, "the_hole's_capture_is": {"not inverted": "HSE06, DD-r²SCAN and HISS"}, "range_of_λ_among_the_hybrids_as_percent_of_its_mean": 20}, "atoms_in_HSE06": {"orbital_that_takes_the_carrier": "By Löwdin's projections at x = 0.5 and one k-point, which can make like atoms differ, it has 45% on O8 (mostly p), 18% on O7 (mostly p), 6% on O3 (mostly p) and 5% on O5 (mostly p), and 93% on the half of the atoms that is furthest from the defect.", "bonds_and_near_distances_that_change_most_Å_from_+4_to_+3": ["Sc7–O8 2.502 → 2.151", "O7–O8 2.52 → 2.86", "Sc4–O7 2.284 → 2.152", "Sc6–O8 2.236 → 2.108", "O6–Sc7 1.988 → 2.087", "Sc5–O8 2.202 → 2.120", "O4–Sc6 2.057 → 2.134"], "columns": "atom | place at x = 0, in Å from the defect's middle | move to x = 1, in Å | moments at x = 0 and 1, in μB | Bader charges likewise", "nearest_atoms": ["N1 | 0.00 0.00 0.00 | -0.01 0.00 0.00 | 1.11 1.11 | -0.15 -0.15", "O1 | 0.83 0.93 -0.10 | 0.00 0.00 0.00 | 0.54 0.54 | -0.72 -0.72", "Sc1 | 0.38 0.43 -2.19 | 0.00 0.00 0.00 | 0.07 0.07 | 2.08 2.07", "Sc2 | 0.44 -2.18 1.16 | 0.00 0.00 0.01 | 0.04 0.04 | 2.13 2.12", "Sc3 | -2.24 0.16 1.18 | 0.00 0.00 0.01 | 0.04 0.04 | 2.13 2.13", "O2 | -0.93 -1.07 2.33 | 0.00 0.00 0.01 | 0.03 0.03 | -1.42 -1.42", "O3 | -3.17 -1.07 9.48 | -0.09 -0.02 -0.01 | -0.04 0.00 | -1.41 -1.42", "O4 | 1.32 -3.45 12.15 | 0.00 0.00 -0.01 | 0.00 0.00 | -1.42 -1.42", "O5 | -1.02 -0.76 6.95 | 0.01 0.01 -0.06 | -0.03 0.00 | -1.41 -1.42", "Sc4 | 2.49 2.88 8.38 | -0.01 -0.01 0.02 | -0.01 0.00 | 2.15 2.15", "O6 | -3.27 -2.99 7.32 | 0.01 0.01 0.00 | -0.01 0.00 | -1.41 -1.42", "Sc5 | -2.15 0.12 10.94 | 0.06 -0.05 -0.08 | 0.00 0.00 | 2.16 2.15", "Sc6 | 0.40 -2.09 10.92 | -0.03 0.04 -0.07 | 0.00 0.00 | 2.16 2.16", "Sc7 | -1.80 -2.11 8.33 | 0.06 0.07 0.07 | -0.01 0.00 | 2.14 2.15", "O7 | 1.24 1.40 9.59 | 0.07 0.10 -0.02 | -0.20 0.00 | -1.31 -1.42", "O8 | -0.46 -0.46 9.65 | -0.11 -0.20 -0.08 | -0.64 0.00 | -0.99 -1.42"]}, "curves_in_HSE06": {"columns": "x | Q in u½Å | the cell's energy in eV above its own minimum, of N_O(+4) | of N_O(+3). Brackets mark a point that the curve leaves out, as one charge's electrons are changing their state there or before it, and a dash one that wasn't obtained.", "points": ["-1.69 | -3.57 | 2.621 | (4.823)", "-1.27 | -2.68 | 1.414 | (3.664)", "-0.85 | -1.80 | 0.614 | (2.910)", "-0.45 | -0.95 | 0.163 | 2.275", "0.00 | 0.00 | 0.000 | 1.120", "0.25 | 0.53 | 0.045 | 0.645", "0.50 | 1.05 | 0.164 | 0.295", "0.75 | 1.58 | (0.306) | 0.076", "1.00 | 2.11 | (0.373) | 0.000", "1.34 | 2.83 | (0.534) | 0.159", "1.66 | 3.49 | – | 0.629", "1.95 | 4.11 | – | 1.438", "2.23 | 4.71 | – | 2.648"]}, "host_crystal": {"primitive_cell_Å": ["4.9169 4.9169 4.9169", "4.9169 -4.9169 -4.9169", "-4.9169 4.9169 -4.9169"], "supercell_matrix": [[1, 2, 1], [-2, -1, -1], [-1, 0, 1]], "nearest_image_Å": 13.9, "means_over_directions_in_r²SCAN": {"optical_permittivity": 4.26, "static_permittivity": 15.6, "mean_longitudinal_optical_phonon_meV": 87}, "masses_of_one_band_and_valley_in_HSE06": {"electron": {"density_of_states": 1.1, "harmonic_mean": 1.1}, "hole": {"density_of_states": 6.8, "harmonic_mean": 1.6}}}, "notes_on_the_results": {"notes_with_values_in_HSE06_unless_they_name_another_method": ["This N_O(+4) lies 1.49 eV above the lowest that was found at that charge, and so is metastable. The level between the two charges' lowest states is at 1.45 eV from the valence band's edge.", "N_O(+4) has opposed moments, and may be a broken-symmetry stand-in for its true spin state.", "N_O(+3) is never the lowest charge (a negative U), by at least 0.15 eV: +4 and +2 are equal at 1.30 eV from the valence band's edge.", "In HSE06, DD-r²SCAN and HISS the charge correction of N_O(+4) is large or fits poorly, so the level is less sure.", "In HSE06 the level lies outside the gap, so one of the two charges would give up its carrier to a band.", "In HSE06 and DD-r²SCAN N_O(+3) changes its electronic state on the way to the conduction band, probably as its remaining hole hops to the carrier's atom. Its curve is extended from before that change.", "In r²SCAN a carrier spread over the cell on relaxing, so there are no values.", "With no defect, this host traps two holes in HSE06 as an O–O bond, and this level is little deeper than that, if at all. "]}, "run_times": ["HSE06 relaxation and search for lower electronic states in our DFT code, 4 runs (160 atoms): 26 to 51 s each on one H100.", "HSE06 in our DFT code: both charges' relaxations, the points of both curves, and the searches for lower electronic states (160 atoms): 280 s on one H100.", "HSE06 relaxation of the perfect supercell, and band edges in the primitive cell, in our DFT code (160 atoms): 14 s on one H100.", "HSE06 electron–phonon couplings with the band edges in our DFT code (160 atoms): 116 s on one H100.", "DD-r²SCAN in our DFT code: both charges' relaxations, the points of both curves, and the searches for lower electronic states (160 atoms): 318 s on one H100.", "DD-r²SCAN relaxation of the perfect supercell, and band edges in the primitive cell, in our DFT code (160 atoms): 17 s on one H100.", "HISS in our DFT code: both charges' relaxations, the points of both curves, and the searches for lower electronic states (160 atoms): 356 s on one H100.", "HISS relaxation of the perfect supercell, and band edges in the primitive cell, in our DFT code (160 atoms): 27 s on one H100.", "r²SCAN in our DFT code: both charges' relaxations, the points of both curves, and the searches for lower electronic states (160 atoms): 1,129 s on 32 vCPUs (Intel Xeon 6975P-C).", "r²SCAN relaxation of the perfect supercell, and band edges in the primitive cell, in our DFT code (160 atoms): 42 s on 32 vCPUs (AMD EPYC)."]}